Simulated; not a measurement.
{"formula": "FeRu3Ga2", "space_group": "P4/mmm", "property": "magnetic ground state among collinear orders", "method": {"name": "r²SCAN", "program": "dft", "known_error": "On metals of V to Ni other than oxides and halides in our tests, it told rightly whether a magnet has a net moment or is an antiferromagnet in 82 of 96, made strong magnets' net moments 14% too large on average, and gave moments to 13 of 22 that have no magnetic order. Its competing phases and elements may have used any of our builds. Put on one zero, their energies agreed within 0.13 meV per atom in nine of ten, but about one magnetic run in fifty ended in another state."}, "notes": ["The moments are spins alone, and a site's is that within a sphere whose radius is about 0.4 of its atom's shortest bond.", "A label such as Ru1 counts that element's sites, in the structure's order.", "r²SCAN puts the magnetic metals Cr, Fe and Co too low in energy beside many of their compounds, so one that has been made can seem unstable, most of all where that element is among its competing phases.", "Plain r²SCAN's moments in the antiferromagnetic metals that we tested were about right where the measured ones are large, but 1 to 2 μB too high where those are about 2 μB or less. Plain r²SCAN also gives moments, small or large, to many metals that have no magnetic order."], "caution": "Some of these results are doubtful; see the notes after them.", "structure": {"cell": {"a": 2.985, "c": 8.945}, "sites": [["Fe", "1a", 0, 0, 0], ["Ru", "1d", 0.5, 0.5, 0.5], ["Ru", "2h", 0.5, 0.5, 0.163], ["Ga", "2g", 0, 0, 0.3333]], "relaxed_in": "r²SCAN", "starting_structure": "a calculated one from the Alexandria database"}, "values": {"magnetic_order": "antiferromagnetic", "kind_of_order_is_decided_in_this_method": true, "net_moment_μB_per_formula_unit": 0.0, "site_moments_μB": {"Fe": [3.08, -3.08], "Ru1": [0.04, -0.04], "Ru2": [0.18, -0.18]}, "list_of_orders": [{"order": "the ground state's order (spins opposed in half of the Fe–Fe pairs at 2.99 Å, half at 4.23 Å and none at 8.93 Å)", "energy_meV_per_magnetic_atom": -72}, {"order": "spins opposed in none of the Fe–Fe pairs at 2.99 Å, none at 4.23 Å and all at 8.93 Å", "energy_meV_per_magnetic_atom": -24}, {"order": "parallel spins", "energy_meV_per_magnetic_atom": 0}, {"order": "spins opposed in all of the Fe–Fe pairs at 2.99 Å, none at 4.23 Å and all at 8.93 Å", "energy_meV_per_magnetic_atom": 24}]}, "ground_state": {"method": "r²SCAN", "program": "dft", "energy_above_hull_meV_per_atom": 34}, "notes_on_the_results": {"notes": ["By their coarse meshes of k-points, the list's energies can be several meV off.", "Spins are opposed in half of the Fe–Fe pairs at 2.98 Å and in half at 4.22 Å. The spins form (110) layers 2.1 Å apart, two up and two down.", "This is the lowest state found from eight collinear starts. The list's distances and energies, per Fe, are from rougher runs with fewer k-points, on the structure relaxed from parallel spins. With the two compared states relaxed and with the full k-points, this state lies 71 meV per Fe below parallel spins. The list leaves out further states, from +26 up."]}}